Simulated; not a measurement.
{"formula": "Rb2PbNiF6", "space_group": "Fm-3m", "property": "magnetic ordering temperature, exchange couplings and magnons", "method": {"name": "r²SCAN+U (U = 2.4 eV on Ni) fit to collinear orders' energies, with a classical Monte Carlo", "program": "The DFT code and UppASD 6.0.2", "known_error": "On oxides and fluorides with a U it was mostly too low, and came within a quarter of the measured ordering temperature for 7 of 9 in our first test but only 1 of 11 in a second, where it gave 0.1 to 2 times the measured one, and it was far too high for a ferromagnetic iodide."}, "notes": ["The couplings are from the energies of collinear orders, with the relaxed crystal held. 10 runs were made, in cells of up to 40 atoms. The k-meshes have 16 to 36 points.", "The Curie–Weiss temperature is much rougher than an ordering temperature, and can have the wrong sign where couplings compete.", "A coupling's neighbours are the number of such pairs that an atom of its first site has, on average.", "With the same couplings, quantum spins S would have mean-field and Curie–Weiss temperatures (S + 1)/S times as large as these classical ones.", "With a U the couplings and magnons may still be too strong. Classical spins order too low, which can hide that in the temperature.", "The values leave out spin–orbit coupling.", "The remaining notes are on the crystal's structure and ground state.", "In our tests on five chlorides and bromides, the gap in r²SCAN with a U was up to 1.5 eV too narrow. We have tested no fluoride, whose gap may be several eV too narrow.", "With spin–orbit coupling a gap in r²SCAN+U is usually too narrow, so it needn't be nearer the real one than the gap without.", "r²SCAN+U can choose the wrong magnetic order, or give one to a crystal that really has none."], "caution": "Some of these results are doubtful; see the notes after them.", "structure": {"cell": {"a": 8.823}, "sites": [["Rb", "8c", 0.25, 0.25, 0.25], ["Pb", "4a", 0, 0, 0], ["Ni", "4b", 0.5, 0.5, 0.5], ["F", "24e", 0.2721, 0, 0]], "relaxed_in": "r²SCAN+U (U = 2.4 eV on Ni)", "starting_structure": "a calculated one from the Alexandria database"}, "values": {"neel_temperature_K": 8.3, "mean_field_temperature_K": 11, "curie_weiss_temperature_K": -14, "model_keeps_the_order": true, "magnon_bandwidth_meV": 3.3, "mean_spins_with_what_they_induce_μB": {"Ni": 2.0}, "chief_couplings": [{"pair": "Ni–Ni", "distance_Å": 6.24, "neighbours": 12, "spins": "half opposed", "J_meV": -0.07}, {"pair": "Ni–Ni", "distance_Å": 8.82, "neighbours": 6, "spins": "opposed", "J_meV": -0.48}]}, "ground_state": {"method": "r²SCAN+U", "program": "dft", "energy_above_hull_meV_per_atom": 25, "magnetic_order": "antiferromagnetic"}, "notes_on_the_results": {"notes": ["They are fitted to E = −Σ J e·e over pairs of unit vectors, so a positive J favours parallel spins. There are 2 couplings, out to 8.8 Å, which take in those of longer bonds. The fit misses the energies by 0.00 meV per spin, where those energies span 3.3 meV per spin.", "All of one atom's couplings add up to: Ni +2.91 meV. In such a sum each counts as positive where it favours this order. In the model, parallel spins lie 3.3 meV per spin above this order, with the structure held.", "In the model this order is stable against every small turn, so no spiral, canting or other order lies lower.", "The order's stiffness depends on distant couplings, which stand in for all longer ones, so the Monte Carlo's figure is rough.", "The magnons are from linear spin-wave theory without anisotropy, and long waves travel at 2.6 km/s. But the long waves depend too much on distant couplings for that to be given as a value."]}, "run_times": {"this_property": ["r²SCAN+U single point, 6 runs (spin-polarised): from 26 s (20 atoms, 32 k-points) to 55 s (40 atoms, 16 k-points) on 4 vCPUs (Intel Xeon), summing to 3.7 min.", "r²SCAN+U single point, 4 runs (40 atoms, spin-polarised): from 19 s to 29 s (both of those: 18 k-points) on 16 vCPUs (Intel Xeon), summing to 94 s.", "UppASD, classical Heisenberg Monte Carlo temperature scan with the model's ground state and spin waves (2 spins and 18 couplings per cell, supercells of some thousands of spins): 22 s on 16 vCPUs (AMD EPYC).", "Together these used 46 vCPU-minutes."]}}